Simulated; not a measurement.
{"formula": "RuPSe", "space_group": "P2_1/c", "property": "point defect", "of": {"defect": "F on Se's site"}, "method": {"name": "r²SCAN supercell at one k-point, searched from several starting structures in PBEsol, corrected for its size, and set against HSE06's band edges", "program": "VASP 6.6.1, with our DFT code for the band edges and the permittivity, and pydefect 0.10.1 for the correction"}, "notes": ["Charges from +1 to −1 were calculated, in a supercell of 72 atoms whose images lie 11.2 Å apart. There, at one mean-value k-point, away from Γ, VASP relaxed ten defect structures with PBEsol, and then, with r²SCAN, the best at each charge that the defect held. A relaxation stops, often at its first step in the second functional, once it is predicted to gain under 4 meV more in the first or 8 meV in the second, and that gain is counted. One that runs out of steps may have up to 50 meV left. The size correction (after Kumagai and Oba) uses a static permittivity of 26 to 27 by axis."], "caution": "Some of these results are doubtful; see the notes after them.", "values": {"host_band_gap_eV": 0.82, "stable_charges": [1, 0, -1], "transition_levels": [{"charges": "+1/0", "above_valence_band_eV": 0.32, "below_conduction_band_eV": 0.5}, {"charges": "0/-1", "above_valence_band_eV": 0.67, "below_conduction_band_eV": 0.15}], "formation_energy_with_fermi_level_at_valence_band_top_eV": {"+1": 1.77, "0": 2.08, "-1": 2.75}, "formation_energy_with_fermi_level_in_mid_gap_eV": 2.08, "growth_for_these_energies": {"favours_the_defect": "most", "chemical_potentials_from_elements_at_0_K_eV": {"F": -3.19, "Se": -0.56}, "in_equilibrium_with": ["the phases into which the crystal would decompose, in its place", "solid RuP₂ from the Materials Project", "solid RuSe₂ from the Materials Project", "solid PF₅ from the Materials Project", "solid RuP from the Materials Project"]}, "unpaired_electrons": {"+1": 0, "0": 1, "-1": 0}, "capture_of_a_carrier": {"charge_before": 1, "captures": "electron", "zero_phonon_line_eV": 0.5, "relaxation_energy_eV": 0.22, "mean_phonon_energy_meV": 32, "huang_rhys_factor": 6.9, "classical_barrier_to_nonradiative_capture_eV": 0.09, "emission_peak_if_radiative_eV": 0.28, "emission_width_at_300_K_eV": 0.27}}, "structure": {"cell": {"a": 5.937, "b": 5.948, "c": 6.016, "beta": 112.01}, "sites": [["Ru", "4e", 0.2355, 0.0098, 0.2102], ["P", "4e", 0.3553, 0.1282, 0.6203], ["Se", "4e", 0.1657, 0.6234, 0.308]], "relaxed_in": "r²SCAN", "starting_structure": "a calculated one from the Materials Project"}, "ground_state": {"method": "r²SCAN", "program": "our DFT code", "energy_above_hull_meV_per_atom": 157, "magnetic_order": "none"}, "notes_on_the_results": {"notes": ["Aligned by the mean electrostatic potential, HSE06's valence-band top lies 0.39 eV below r²SCAN's, and its conduction-band bottom 0.09 eV above r²SCAN's, whose gap is 0.34 eV with the supercell's settings. Unless it is said below, a deep level stays put while those edges move, so its depth changes by that edge's shift.", "At a charge of +1, it has 3 Ru at 2.25 to 2.49 Å, where Se had 1 P at 2.40 Å and 3 Ru at 2.44 Å (of which 1 P is now 2.81 Å away), and lies 0.3 Å off the site. At a charge of 0, with one unpaired electron and 71% of the atoms' spin on two Ru, it has 3 Ru at 2.32 to 2.42 Å, where Se had 1 P at 2.40 Å and 3 Ru at 2.44 Å (of which 1 P is now 2.86 Å away), and lies 0.3 Å off the site. At a charge of −1, it has 3 Ru at 2.34 to 2.52 Å and 1 P at 2.80 Å, where Se had 1 P at 2.40 Å and 3 Ru at 2.44 Å, and lies 0.3 Å off the site.", "These energies put the crystal 69 meV per atom above its competing phases of other formulas, so it is taken as level with them, which narrows the chemical potentials' range or fixes them.", "At a charge of +1 the defect can capture an electron from the conduction-band bottom, which frees 0.50 eV. The atoms then move, by 1.7 amu^½ Å in mass-weighted distance, and give 0.22 eV to phonons, so the emission peaks at 0.28 eV. Of that relaxation, 0.02 eV is the correction for the cell's size, mostly for the ions' polarisation beyond it. The motion and its forces are only those within the cell. By the forces that set off that motion, the phonons' mean energy is 32 meV, and so the Huang–Rhys factor is 6.9. That makes the band 0.20 eV wide at half its height in the cold, and 0.27 eV at 300 K. The two states' parabolas cross 0.09 eV up, which is the classical barrier to capture without light. Any error in HSE06's gap passes into these energies. Stiff modes rule the phonons' mean energy, so the Huang–Rhys factor is a lower bound. In our tests in GaN, this method's emission peaks were 0.15 to 0.9 eV too low.", "F₂ is taken as no richer than at 1000 K and 1 bar, and all else is at 0 K. No growth is in equilibrium with so unstable a crystal. Its own atoms' chemical potentials are on average 0.07 eV higher than those that are used, and one element's may be many times that, which would shift the formation energies, but not the levels.", "The level (+1/0) lies inside r²SCAN's own valence band, and would leave the gap if it moved with that edge to HSE06's. Only the nearest neighbours are listed, so longer bonds may be left out.", "The remaining notes are on the crystal's structure and ground state.", "The crystal lies 157 meV per atom above another structure of this formula, one from our own calculations in space group P2_1/c too but with its atoms arranged differently.", "In r²SCAN, a gap as narrow as this crystal's is often half the real one, or less."], "on_the_method": {"known_error": "Twenty donors' levels were 0.15 eV from measured ones on average, but the seven deeper than 0.1 eV were 0.4 off and the worst 1.4; formation energies were 0.5 eV off for Schottky and Frenkel pairs, nearly all in halides, and a like calculation of neutral oxygen vacancies was 0.8 eV off."}}, "run_times": {"this_property": ["Our DFT code, r²SCAN single point (12 atoms, 48 k-points): 6 s on 4 vCPUs (Intel Xeon 6975P-C).", "Our DFT code, HSE06 single point with band energies (12 atoms, 80 k-points, bands at 3 k-points): 2.1 min on 16 vCPUs (AMD EPYC).", "Our DFT code, HSE06 single point (12 atoms, 80 k-points): 64 s on 16 vCPUs (AMD EPYC).", "Our DFT code, r²SCAN single point with band energies (12 atoms, 96 k-points, bands at 4 k-points): 13 s on 4 vCPUs (AMD EPYC).", "Our DFT code, r²SCAN DFPT Γ-point phonons, permittivity and Born charges with their ground state (12 atoms, 120 k-points, further k-points of its own for the field's response): 1.9 min on 16 vCPUs (AMD EPYC).", "pydefect, finite-size charge corrections, 11 runs: 2 to 3 s each on 4 vCPUs (AMD EPYC), summing to 24 s.", "Its runs, timed or not, include those on the perfect crystal, and any on an element, but not those behind its hull of competing phases."]}}